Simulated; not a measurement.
{"material": "amorphous Si₈₀B₂₀ oxynitride with 53% N", "nominal_atomic_percent": {"B": 7.99, "N": 31.82, "O": 28.21, "Si": 31.97}, "how_its_cells_were_made": "The learned potential PET-MAD-S 1.6 cooled 6 melts of about 100 atoms (starting temperature 4000 to 4300 K) at 110 to 120 K/ps, with its pressure corrected to DFT's, to 45% of their starting temperature, and then to 300 K in a few ps. VASP, in r²SCAN+rVV10 without spin, then relaxed each glass's atoms and volume at 0 K. Springs kept the hot anions from pairing. So fast a quench leaves more disorder than a real glass has, and the composition may really crystallise or unmix.", "caution": "Some of these results are doubtful; see the notes after them.", "cell": "Number 5 of 6. One cell's values scatter about the glass's.", "atoms_in_the_cell": {"B": 8, "N": 32, "O": 28, "Si": 32}, "structure": {"method": "A learned potential's quench, last relaxed in r²SCAN+rVV10 by our DFT code.", "cubic_cell_side_angstrom": 10.694, "positions_angstrom": {"B": [[4.55, 9.78, 3.81], [10.6, 3.8, 8.54], [1.13, 2.23, 1.97], [5.54, 10.0, 9.83], [0.06, 9.53, 8.09], [1.23, 7.53, 8.09], [1.22, 5.3, 6.93], [9.38, 9.41, 1.74]], "N": [[5.0, 0.37, 4.34], [8.72, 10.52, 2.42], [0.52, 9.41, 6.73], [1.82, 4.26, 6.07], [0.55, 2.61, 7.73], [0.81, 4.25, 9.66], [0.52, 1.55, 10.21], [10.03, 10.68, 8.62], [0.23, 1.43, 2.42], [10.09, 9.64, 0.49], [0.68, 8.51, 8.91], [5.54, 7.62, 7.31], [6.7, 3.8, 4.35], [4.17, 10.06, 2.41], [6.06, 10.0, 6.53], [1.66, 8.99, 4.62], [7.59, 1.06, 4.66], [4.76, 0.49, 8.93], [1.69, 6.53, 7.41], [9.02, 3.88, 8.72], [7.84, 6.02, 8.12], [2.69, 4.73, 3.23], [2.0, 3.03, 1.3], [5.94, 5.07, 9.34], [9.71, 7.49, 4.9], [7.49, 4.59, 0.53], [4.42, 8.59, 4.61], [5.74, 2.49, 10.61], [3.4, 9.92, 6.71], [8.61, 1.37, 0.35], [8.62, 5.55, 3.13], [8.57, 2.85, 2.59]], "O": [[6.36, 1.55, 2.3], [3.14, 2.72, 9.7], [10.62, 4.99, 7.45], [9.39, 8.13, 2.28], [4.52, 9.13, 10.4], [0.07, 6.97, 0.11], [3.0, 6.47, 5.13], [3.31, 2.07, 7.12], [7.19, 6.54, 5.12], [3.48, 0.73, 0.52], [8.16, 8.43, 6.91], [1.57, 1.11, 5.67], [6.19, 10.67, 0.27], [10.1, 4.67, 1.12], [1.98, 0.36, 8.39], [2.88, 7.41, 2.71], [7.51, 9.01, 4.37], [5.81, 4.86, 6.72], [1.97, 5.66, 0.9], [6.66, 9.35, 9.14], [4.16, 3.83, 5.1], [9.82, 10.16, 4.75], [4.53, 4.46, 1.19], [8.73, 4.61, 5.8], [2.04, 9.02, 0.61], [4.01, 2.37, 2.78], [5.85, 2.14, 6.3], [0.54, 6.39, 3.03]], "Si": [[9.33, 1.41, 1.98], [3.39, 3.69, 2.09], [0.61, 8.52, 10.64], [8.39, 10.35, 4.06], [6.09, 6.01, 7.85], [7.79, 5.12, 4.57], [7.32, 2.38, 3.6], [8.66, 4.42, 1.8], [5.61, 3.63, 5.71], [1.82, 2.54, 6.56], [4.31, 1.63, 10.1], [0.59, 1.16, 8.55], [2.93, 7.87, 4.27], [9.86, 0.42, 10.3], [1.88, 10.17, 5.95], [8.08, 7.87, 5.38], [7.75, 4.85, 9.48], [4.77, 0.96, 2.77], [2.94, 4.85, 4.91], [3.52, 9.77, 0.81], [0.02, 8.87, 5.2], [4.73, 8.89, 6.29], [2.01, 6.08, 2.45], [6.14, 0.69, 5.58], [5.77, 4.22, 0.12], [6.88, 1.37, 0.54], [3.52, 0.55, 7.8], [0.52, 5.41, 0.18], [9.72, 6.89, 3.26], [8.95, 4.95, 7.36], [1.62, 2.87, 10.32], [6.75, 8.88, 7.63]]}}, "density": {"method": "The volume that VASP's r²SCAN+rVV10 gave after the learned potential's quench.", "known_error": "It was 4% from the measured density (root mean square) in 45 oxide glasses and dense films.", "g_per_cm3": 2.55}, "thermal_conductivity": {"method": "Calculated by the harmonic theory of Allen and Feldman, in r²SCAN+rVV10 without spin, by our plane-wave PAW DFT code. That relaxed the cell's atoms again at its volume, to 0.003 eV/Å, and found its force constants by perturbation theory, at 500 eV and Γ. They were interpolated to 4×4×4 wavevectors, with the long-ranged forces of the Born charges. A mode's diffusivity sums its couplings to the others by the heat flux, and we gave that sum's delta function a Gaussian's standard deviation of 1.8 meV, which is four spacings of the lower half of the modes. The modes have Bose–Einstein statistics, and the structure is frozen at every temperature. Anharmonicity, the long free paths of sound waves, any electrons' heat and a film's interfaces are left out.", "known_error": "It usually reads low, and it failed its check on films. For about 55 bulk oxide glasses at room temperature, it gave a median 0.8 of the measured value, and 0.65 to 1.1 for eight in ten. About a quarter of those were measured as diffusivities, which we multiplied by our own heat capacities. For 19 oxide and nitride films the median was 0.8 too, but that range was 0.5 to 1.6, and it predicted the changes between one laboratory's films no better than assuming none. In–Zn and In–Ga–Zn oxides read 0.45 to 0.75, and no oxide of Hf or Zr could be checked. Other temperatures are nearly unchecked, and the cold values can be much lower still, as Si₃N₄'s was at 100 K.", "cautions": ["Some of these results are doubtful; see the notes after them."], "at_300_k_w_per_m_k": 1.05, "along_x_y_and_z_at_300_k_w_per_m_k": [0.972, 1.14, 1.05], "by_temperature_w_per_m_k": {"100 K": 0.413, "150 K": 0.642, "200 K": 0.817, "250 K": 0.951, "300 K": 1.05, "400 K": 1.2, "500 K": 1.29, "600 K": 1.35}, "notes_on_the_results": {"cautions": ["In this cell, halving or doubling the Gaussian changes the value at 100 K by 11%."]}}, "dielectric_response": {"method": "Perturbation theory in r²SCAN+rVV10 by our DFT code, on a shifted 2×2×2 mesh, with the ions' part from the harmonic modes at Γ. One soft mode can dominate that part in a cell.", "known_error": "These weren't themselves checked against measurements. In 356 oxide cells both constants were a median 2% above those of a method in VASP, whose static constant erred by about 25% against measured oxides. That one was 1.6 to 1.8 times too high for five of nine films with much La or Zr, and only 0.4 to 0.6 of the four highest measured constants, those of Nb₂O₅, SrTa₂O₆, LaLuO₃ and a bismuth borate.", "electronic_dielectric_constant": 3.03, "static_dielectric_constant": 5.8, "mean_born_charges_e": {"B": 2.13, "N": -2.13, "O": -1.86, "Si": 3.22}}, "notes_on_the_results": {"caution": ["In this cell, as last relaxed in r²SCAN+rVV10 by our DFT code, boron has only two neighbours within 2 Å at 2 of 8 sites. The learned potential's fast quench often leaves such atoms, which a real glass needn't have. In r²SCAN+rVV10, cells with them typically have a harmonic mode at 1,800 to 2,100 cm⁻¹, which cells without them lack."]}, "run_times": ["r²SCAN+rVV10 relaxation, perturbation theory with a field and Allen–Feldman sums in our DFT code (100 atoms): 384 s on 16 vCPUs (AMD EPYC)."]}